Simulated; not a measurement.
{"case": "As in place of Si at the interface of SiO₂ on Si(111), abrupt model", "method": "The results below are calculated by density functional theory, and not measured. Each follows the name of its functional. The learned potential PET-MAD relaxed 278 starting structures. From its lowest and displacements of the best, r²SCAN in our DFT code (PAW, 500 eV, Gaussian smearing of 0.1 eV) relaxed 28 to 0.02 eV/Å on a shifted 3×3 k-mesh, and gave the listed sites' values on 6×6. The slab has a dipole correction. Its two ends are held, at the distance that PET-MAD's relaxation or else the clean cell gave, unless r²SCAN's stress across it was over 0.3 GPa and so reset that. HSE06, also in our DFT code, ran on the whole cell at r²SCAN's structures. Its value is its difference from r²SCAN on 3×3, added to r²SCAN's. Taking that on 2×2 instead moves the energies and shifts that are given by up to 0.08 eV. For the lower density, only each region's lowest site, and any undistorted rival of a distorted one, were relaxed again by r²SCAN in a wider cell, with spin where they had it and values on 3×3. The meshes leave a change of under about 0.03 eV between the densities unresolved. A site has spin only where a moment is given, but HSE06 also allows it on the others that have no wide gap. Nothing has spin–orbit coupling.", "check_against_measurements": "This method failed its check against measurements: at Si/SiO₂, r²SCAN missed six segregation energies from silicon's interior by 0.46 eV (root mean square), binding all five donors and acceptors 0.4 to 0.5 eV too weakly, and HSE06 did no better. Four energies that involve the oxide's interior put the dopant 2.5 to 4.6 eV too high there, and five potential steps missed measured changes in the band offset, mostly at unknown densities of dopant, by 1.06 eV, against 0.64 eV for guessing no change. No measurement tested the offsets themselves, which site is lowest, or any interface but SiO₂ on Si and on SiC.", "numerical_checks": "In 13 cases at insulators, r²SCAN single points in VASP came within 0.06 eV of our DFT code's for one segregation energy each and any shift, and a finer k-mesh moved those by up to 0.03 eV. A longer search found one lower site for that energy, of N by 0.18 eV, and a form of Se in Si that only a dense sheet can take.", "limits": "This is one ordered interface at 0 K, with one dopant atom in each cell. It has no steps, dislocations, vacancies, clusters or second phases, which can dominate a real sample, and nothing tests whether so much of the dopant would dissolve.", "interface": "Calculated figures here are r²SCAN's, unless another method is named. The slab has 30 Å of Si(111), at r²SCAN's lattice constant (a = 5.444 Å), under 14 Å of SiO₂. The oxide is one small network of SiO₄ tetrahedra, of about 2.4 g/cm³ on average, which stands in for the glass but repeats with the cell. The middle of its widest cage is about 2.8 Å from the nearest atom. No bond dangles, and hydrogen closes both outer faces. The cell has four Si atoms that bond both to O and to the semiconductor, with which they are counted. They lie in one plane, and each has one O neighbour. It is from 256 networks that were annealed by switching bonds under a model of springs. Of the denser ones with this bonding, the learned potential PET-MAD picked and annealed four of low energy, and r²SCAN's energies chose among those. A real interface has many local structures, and this is only one. It was relaxed in r²SCAN with its top free, and its outer atoms at both ends are held from then on. Two dozen coolings of 3 ps with PET-MAD, which began at 700 to 1900 K, reached no lower structure (by more than 0.015 eV, once r²SCAN had relaxed the nearest).", "definitions": "The segregation energy is that of the cell with As on the lowest site found at the interface, less that with it on the lowest found in one side's interior, both in place of Si. It is negative where the dopant prefers the interface, which reaches from about 4.3 Å under the boundary to 2.9 Å over it. The boundary is the height at which Si, below, meets SiO₂. The energies in sites count from that lowest site at the interface. Every cell is neutral and has one dopant, so in an interior too the dopants form a sheet. Its carriers can pass to the other side, 1 to 2 nm away, so that reference isn't a bulk crystal's at a set Fermi level. The shift, or potential step, is the rise that the dopant gives to the bands of SiO₂ against those of Si, from the electrostatic potential at each side's deep atoms. As was also tried in place of O or as an interstitial, with DFT only where the potential put that near the lowest. Sites that replace different atoms are compared at the chemical potentials that the crystals Si and SiO₂ set, which is the oxygen-poor limit, with silica or germania in the quartz form.", "warnings": ["Some of these results are doubtful; see the notes after them."], "dopant_density_in_1e14_per_cm2": 1.95, "segregation_energy_eV": {"from the interior of Si": {"r2SCAN": -0.12, "HSE06": -0.09}, "from the interior of SiO₂": {"r2SCAN": null, "HSE06": null}}, "potential_step_eV": {"r2SCAN": -0.78, "HSE06": -0.79}, "lowest_site_at_the_interface": {"relaxed_in": "r2SCAN", "place": "the second atomic layer of Si", "sort": "in place of Si", "height_over_the_boundary_A": -1.7, "neighbours": "4 Si at 2.36 to 2.44 Å", "replaces_atom": 5}, "partition_energy_eV": {"inside SiO₂ less inside Si": {"r2SCAN": null, "HSE06": null}}, "at_a_lower_density_in_r2SCAN": {"dopant_density_in_1e14_per_cm2": 0.65, "segregation_energy_eV": {"from the interior of Si": -0.22, "from the interior of SiO₂": null}, "potential_step_eV": -0.53, "neighbours_at_the_interface": "4 Si at 2.37 to 2.43 Å"}, "sites": [{"relaxed_in": "r2SCAN", "place": "the interior of Si", "sort": "in place of Si", "height_over_the_boundary_A": -13.4, "neighbours": "4 Si at 2.42 to 2.44 Å", "replaces_atom": 35, "counts_as_the_interface": false, "energy_eV": {"r2SCAN": 0.12, "HSE06": 0.09}}, {"relaxed_in": "r2SCAN", "place": "the sixth atomic layer of Si", "sort": "in place of Si", "height_over_the_boundary_A": -7.9, "neighbours": "4 Si at 2.42 to 2.44 Å", "replaces_atom": 21, "counts_as_the_interface": false, "energy_eV": {"r2SCAN": 0.16}, "raises_the_upper_ends_levels_against_the_lowers_by_eV": {"r2SCAN": -0.25}}, {"relaxed_in": "r2SCAN", "place": "the third atomic layer of Si", "sort": "in place of Si", "height_over_the_boundary_A": -4.1, "neighbours": "4 Si at 2.35 to 2.44 Å", "replaces_atom": 9, "counts_as_the_interface": true, "energy_eV": {"r2SCAN": 0.19}, "potential_step_eV": {"r2SCAN": -0.44}}, {"relaxed_in": "r2SCAN", "place": "the second atomic layer of Si", "sort": "in place of Si", "height_over_the_boundary_A": -1.7, "neighbours": "4 Si at 2.36 to 2.44 Å", "replaces_atom": 5, "counts_as_the_interface": true, "energy_eV": {"r2SCAN": 0.0, "HSE06": 0.0}, "potential_step_eV": {"r2SCAN": -0.78, "HSE06": -0.79}}, {"relaxed_in": "r2SCAN", "place": "the second atomic layer of Si", "sort": "in place of Si", "height_over_the_boundary_A": -1.6, "neighbours": "4 Si at 2.39 to 2.43 Å", "replaces_atom": 8, "counts_as_the_interface": true, "energy_eV": {"r2SCAN": 0.02, "HSE06": 0.03}, "potential_step_eV": {"r2SCAN": -0.79, "HSE06": -0.8}}, {"relaxed_in": "r2SCAN", "place": "the second atomic layer of Si", "sort": "in place of Si", "height_over_the_boundary_A": -1.5, "neighbours": "4 Si at 2.42 to 2.44 Å", "replaces_atom": 6, "counts_as_the_interface": true, "energy_eV": {"r2SCAN": 0.06}, "potential_step_eV": {"r2SCAN": -0.78}}, {"relaxed_in": "r2SCAN", "place": "the second atomic layer of Si", "sort": "in place of Si", "height_over_the_boundary_A": -1.4, "neighbours": "4 Si at 2.41 to 2.49 Å", "replaces_atom": 7, "counts_as_the_interface": true, "energy_eV": {"r2SCAN": 0.13}, "potential_step_eV": {"r2SCAN": -0.75}}, {"relaxed_in": "r2SCAN", "place": "the first atomic layer of Si", "sort": "in place of Si", "height_over_the_boundary_A": -1.0, "neighbours": "1 O at 1.81 Å and 3 Si at 2.42 to 2.49 Å", "replaces_atom": 4, "counts_as_the_interface": true, "energy_eV": {"r2SCAN": 1.65}, "potential_step_eV": {"r2SCAN": -0.49}}, {"relaxed_in": "r2SCAN", "place": "the interior of SiO₂", "sort": "in place of Si", "height_over_the_boundary_A": 6.8, "neighbours": "4 O at 1.73 to 1.89 Å", "replaces_atom": 86, "moment_muB": {"r2SCAN": 1.0}, "counts_as_the_interface": false, "energy_eV": {"r2SCAN": 6.47, "HSE06": 6.33}}, {"relaxed_in": "r2SCAN", "place": "the interior of SiO₂", "sort": "in place of O", "height_over_the_boundary_A": 8.8, "neighbours": "2 Si at 2.29 to 2.32 Å", "replaces_atom": 108, "moved_off_that_site_A": 1.2, "moment_muB": {"r2SCAN": 1.0}, "counts_as_the_interface": false, "energy_eV": {"r2SCAN": 1.47}}, {"relaxed_in": "r2SCAN", "place": "the interior of SiO₂", "sort": "in place of O", "height_over_the_boundary_A": 9.0, "neighbours": "2 Si at 2.29 to 2.32 Å", "replaces_atom": 114, "moved_off_that_site_A": 1.1, "moment_muB": {"r2SCAN": 1.0}, "counts_as_the_interface": false, "energy_eV": {"r2SCAN": 1.46}, "raises_the_upper_ends_levels_against_the_lowers_by_eV": {"r2SCAN": -0.17}}], "change_in_an_electrons_potential_energy": {"about": "In r²SCAN, with the dopant on that lowest site: the median over the other atoms in slices of 4 Å, against the deep atoms of Si.", "height_over_the_boundary_A": [-29, -26, -22, -18, -14, -11, -6, -2, 2, 6, 10, 13], "eV": [0.01, 0.01, 0.01, -0.01, -0.05, -0.09, -0.21, -0.63, -0.78, -0.78, -0.78, -0.78]}, "why_null": ["For r²SCAN's segregation energy from SiO₂, HSE06's segregation energy from SiO₂, r²SCAN's partition energy, HSE06's partition energy and the lower density's energy from SiO₂: such values for the interior of SiO₂ missed measurements by 2.5 eV or more, so the calculated energies in the oxide are given only in sites."], "structures": {"about": "Cartesian positions in Å, both relaxed in r²SCAN. The doped one has the lowest site at the interface, and began from PET-MAD's relaxed structure. Atoms count from 1.", "cell": [[7.6995, 0.0, 0.0], [-3.8497, 6.668, 0.0], [0.0, 0.0, 59.3645]], "boundary_z": 37.83, "held_atoms": [73, 74, 75, 76, 77, 78, 79, 80, 81, 82, 83, 84, 85, 87, 95, 97, 102, 103, 104, 105, 106, 133, 135, 136, 137], "clean": ["Si -0.003 0.026 36.989", "Si 1.909 3.301 36.971", "Si -1.857 3.451 37.050", "Si -0.095 6.568 37.022", "Si 0.038 4.425 36.076", "Si 3.847 4.451 36.265", "Si 5.708 1.147 36.424", "Si 1.915 1.099 36.168", "Si 0.008 4.441 33.764", "Si 3.843 4.448 33.896", "Si 5.740 1.131 33.997", "Si 1.921 1.112 33.829", "Si 3.852 2.231 33.096", "Si 1.938 5.596 33.103", "Si -1.942 5.554 33.063", "Si -0.036 2.196 33.088", "Si 3.852 2.227 30.738", "Si 1.931 5.580 30.741", "Si -1.939 5.557 30.711", "Si -0.023 2.209 30.729", "Si 7.694 0.002 29.917", "Si 1.913 3.341 29.978", "Si 5.767 3.334 29.932", "Si 3.845 0.005 29.950", "Si 7.693 0.003 27.568", "Si 1.916 3.339 27.609", "Si 5.768 3.335 27.578", "Si 3.845 0.004 27.591", "Si -0.004 4.449 26.805", "Si 3.838 4.444 26.799", "Si 5.766 1.114 26.792", "Si 1.921 1.120 26.804", "Si -0.004 4.448 24.446", "Si 3.841 4.445 24.442", "Si 5.767 1.114 24.437", "Si 1.921 1.117 24.445", "Si 3.843 2.225 23.651", "Si 1.918 5.559 23.653", "Si -1.931 5.560 23.663", "Si -0.005 2.226 23.657", "Si 3.845 2.225 21.294", "Si 1.920 5.558 21.296", "Si -1.930 5.559 21.303", "Si -0.004 2.225 21.299", "Si -0.004 0.002 20.513", "Si 1.919 3.336 20.510", "Si -1.929 3.337 20.513", "Si 3.844 0.002 20.512", "Si -0.003 0.002 18.155", "Si 1.921 3.336 18.153", "Si -1.928 3.336 18.155", "Si 3.845 0.001 18.154", "Si -0.004 4.447 17.367", "Si 3.846 4.447 17.368", "Si 5.771 1.113 17.369", "Si 1.921 1.113 17.367", "Si -0.003 4.447 15.009", "Si 3.847 4.447 15.010", "Si 5.772 1.113 15.011", "Si 1.922 1.113 15.010", "Si 3.847 2.224 14.224", "Si 1.922 5.558 14.224", "Si -1.928 5.558 14.223", "Si -0.003 2.224 14.224", "Si 3.848 2.223 11.867", "Si 1.923 5.558 11.867", "Si -1.927 5.557 11.866", "Si -0.002 2.223 11.867", "Si 7.698 0.001 11.080", "Si 1.923 3.335 11.080", "Si 5.773 3.335 11.080", "Si 3.848 0.001 11.080", "Si 0.000 0.000 8.728", "Si 1.925 3.334 8.728", "Si -1.925 3.334 8.728", "Si 3.850 0.000 8.728", "Si 0.000 4.445 7.942", "Si 3.850 4.445 7.942", "Si 5.775 1.111 7.942", "Si 1.925 1.111 7.942", "H 0.000 4.445 6.457", "H 3.850 4.445 6.457", "H 5.775 1.111 6.457", "H 1.925 1.111 6.457", "Si 2.287 1.168 51.659", "Si 2.491 3.436 44.731", "Si 1.581 5.508 50.801", "Si 3.311 1.171 46.487", "Si -0.495 3.458 43.922", "Si 3.984 6.159 40.111", "Si -1.504 6.296 43.937", "Si 6.313 1.844 46.240", "Si -1.431 3.344 48.886", "Si 3.271 2.044 42.216", "Si -0.104 3.111 51.699", "Si 1.782 3.826 40.104", "Si 3.868 3.603 50.452", "Si -0.815 6.386 49.168", "Si 3.232 6.323 44.504", "Si -0.975 5.029 39.561", "Si 6.200 1.301 42.102", "H -1.187 3.105 52.683", "H 4.755 4.374 51.335", "H 2.774 0.407 52.812", "H 2.295 6.449 51.670", "O 2.065 0.166 50.391", "O 0.715 6.342 49.714", "O -0.356 0.714 45.705", "O -2.202 5.630 40.468", "O 1.002 3.012 44.299", "O 2.234 2.674 41.144", "O 4.702 1.626 41.550", "O -0.373 6.230 38.627", "O 2.866 2.672 46.100", "O 1.775 3.212 38.610", "O 2.524 5.002 45.069", "O -0.909 2.472 47.642", "O 3.476 3.057 43.483", "O 0.186 0.079 38.617", "O 0.293 4.436 40.406", "O 2.616 4.533 50.013", "O 2.847 0.781 47.976", "O -1.190 4.918 48.621", "O -3.062 5.897 43.852", "O -1.621 3.825 38.657", "O -0.893 2.714 42.561", "O -0.567 5.029 43.649", "O 2.921 4.956 40.202", "O 2.675 0.153 45.421", "O 4.912 1.086 46.415", "O 6.100 0.307 43.385", "O -1.481 3.035 45.142", "O 0.621 4.569 51.729", "O 2.603 0.710 42.792", "O 3.382 2.294 51.261", "O 0.907 1.902 52.067", "O -0.637 2.844 50.195", "O 4.677 3.134 49.123", "O 7.243 0.670 41.044"], "doped": ["Si 0.009 0.020 36.983", "Si 2.013 3.242 36.972", "Si -1.899 3.402 37.061", "Si -0.077 6.632 37.027", "As 0.060 4.411 36.084", "Si 3.869 4.459 36.247", "Si 5.733 1.133 36.398", "Si 1.918 1.076 36.146", "Si 0.019 4.432 33.720", "Si 3.853 4.438 33.885", "Si 5.754 1.121 33.988", "Si 1.935 1.107 33.815", "Si 3.864 2.224 33.096", "Si 1.953 5.592 33.115", "Si -1.941 5.551 33.071", "Si -0.026 2.182 33.100", "Si 3.860 2.222 30.742", "Si 1.934 5.572 30.749", "Si -1.926 5.548 30.718", "Si -0.015 2.208 30.737", "Si 7.699 -0.003 29.939", "Si 1.920 3.336 29.989", "Si 5.772 3.328 29.943", "Si 3.852 0.002 29.962", "Si 7.697 -0.001 27.587", "Si 1.919 3.336 27.622", "Si 5.772 3.332 27.590", "Si 3.848 0.000 27.603", "Si -0.002 4.447 26.820", "Si 3.841 4.442 26.818", "Si 5.769 1.110 26.810", "Si 1.923 1.116 26.822", "Si -0.004 4.447 24.461", "Si 3.841 4.445 24.459", "Si 5.768 1.112 24.454", "Si 1.921 1.116 24.463", "Si 3.843 2.225 23.671", "Si 1.918 5.558 23.671", "Si -1.932 5.559 23.681", "Si -0.005 2.225 23.675", "Si 3.843 2.225 21.313", "Si 1.918 5.559 21.313", "Si -1.932 5.559 21.320", "Si -0.006 2.225 21.316", "Si -0.007 0.003 20.530", "Si 1.917 3.336 20.528", "Si -1.932 3.338 20.531", "Si 3.842 0.002 20.530", "Si -0.006 0.003 18.172", "Si 1.918 3.337 18.170", "Si -1.931 3.337 18.172", "Si 3.842 0.002 18.171", "Si -0.007 4.448 17.384", "Si 3.843 4.448 17.385", "Si 5.768 1.114 17.386", "Si 1.918 1.114 17.384", "Si -0.006 4.448 15.026", "Si 3.844 4.448 15.026", "Si 5.769 1.114 15.027", "Si 1.919 1.114 15.026", "Si 3.844 2.225 14.239", "Si 1.919 5.559 14.240", "Si -1.931 5.559 14.239", "Si -0.006 2.225 14.239", "Si 3.846 2.224 11.882", "Si 1.921 5.558 11.882", "Si -1.928 5.558 11.881", "Si -0.004 2.224 11.881", "Si 7.696 0.002 11.094", "Si 1.921 3.336 11.094", "Si 5.771 3.336 11.094", "Si 3.846 0.002 11.094", "Si 0.000 0.000 8.741", "Si 1.925 3.334 8.741", "Si -1.925 3.334 8.741", "Si 3.850 0.000 8.741", "Si 0.000 4.445 7.955", "Si 3.850 4.445 7.955", "Si 5.775 1.111 7.955", "Si 1.925 1.111 7.955", "H 0.000 4.445 6.470", "H 3.850 4.445 6.470", "H 5.775 1.111 6.470", "H 1.925 1.111 6.470", "Si 2.287 1.168 51.659", "Si 2.496 3.424 44.716", "Si 1.581 5.508 50.801", "Si 3.316 1.159 46.481", "Si -0.492 3.444 43.913", "Si 3.998 6.145 40.102", "Si -1.498 6.284 43.934", "Si 6.318 1.834 46.239", "Si -1.431 3.343 48.885", "Si 3.277 2.028 42.202", "Si -0.104 3.111 51.699", "Si 1.794 3.816 40.095", "Si 3.868 3.603 50.452", "Si -0.815 6.385 49.167", "Si 3.237 6.313 44.504", "Si -0.951 5.015 39.548", "Si 6.208 1.284 42.098", "H -1.187 3.105 52.683", "H 4.755 4.374 51.335", "H 2.774 0.407 52.812", "H 2.295 6.449 51.670", "O 2.065 0.166 50.391", "O 0.715 6.342 49.714", "O -0.352 0.701 45.708", "O -2.182 5.618 40.445", "O 1.006 2.999 44.289", "O 2.245 2.647 41.118", "O 4.709 1.604 41.542", "O -0.339 6.205 38.606", "O 2.874 2.657 46.083", "O 1.754 3.228 38.590", "O 2.529 4.989 45.062", "O -0.909 2.470 47.640", "O 3.477 3.052 43.462", "O 0.190 0.076 38.615", "O 0.310 4.432 40.410", "O 2.615 4.533 50.013", "O 2.846 0.777 47.972", "O -1.190 4.916 48.621", "O -3.057 5.888 43.851", "O -1.581 3.806 38.639", "O -0.890 2.700 42.552", "O -0.566 5.015 43.640", "O 2.948 4.931 40.198", "O 2.686 0.134 45.418", "O 4.918 1.075 46.417", "O 6.104 0.299 43.387", "O -1.476 3.020 45.135", "O 0.621 4.569 51.729", "O 2.607 0.699 42.789", "O 3.382 2.294 51.261", "O 0.907 1.902 52.067", "O -0.637 2.844 50.195", "O 4.677 3.133 49.123", "O 7.254 0.645 41.049"]}, "notes_on_the_results": {"warnings": ["The doped cell has a partly filled band. So its step includes the band bending in Si by any carriers that balance the dopant's charge, and isn't a change in the band offset."]}, "run_times": ["r²SCAN relaxation in our DFT code, 38 runs (139 atoms): 63 to 716 s each on 16 vCPUs (AMD EPYC).", "search of the dopant's sites with the learned potential PET-MAD (139 atoms): 498 s on 16 vCPUs (AMD EPYC).", "r²SCAN single point in our DFT code, 25 runs (2 to 139 atoms): 4 to 326 s each on 16 vCPUs (AMD EPYC, Intel Xeon).", "r²SCAN single point in our DFT code, 6 runs (139 to 417 atoms): 122 to 383 s each on 32 vCPUs (AMD EPYC).", "HSE06 single point in our DFT code, 6 runs (139 atoms): 91 to 218 s each on 16 vCPUs (AMD EPYC).", "HSE06 single point in our DFT code, 4 runs (139 atoms): 222 to 288 s each on 32 vCPUs (AMD EPYC).", "r²SCAN relaxation in our DFT code, 4 runs (417 atoms): 116 to 892 s each on 32 vCPUs (AMD EPYC).", "r²SCAN single point in our DFT code (417 atoms): 984 s on 60 vCPUs (Intel Xeon).", "r²SCAN band edges of a bulk crystal in our DFT code, 2 runs (2 atoms): 4 to 5 s each on 16 vCPUs (AMD EPYC).", "HSE06 band edges of a bulk crystal in our DFT code (2 atoms): 6 s on 16 vCPUs (AMD EPYC)."]}